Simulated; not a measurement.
{"capacitor": "A film of polar (Pca2₁) ZrO₂ (001), 8 cation planes thick, at the polar bulk's lattice, between Ni-ended NiSi₂(001) electrodes", "model": "It's a periodic stack at 0 K, which starts as one domain with abrupt, coherent interfaces, though the search may move their outermost anions. One slab of the electrode joins the film's top to the next image's bottom, which shorts the capacitor. The cell's area is 26.7 Å², each plane has 2 of the film's cations, and the electrodes are strained onto it. Unless a change is named, the film starts stoichiometric, with each face ending in half of a plane of O, one for each outermost cation. Polarisation is counted from the cubic fluorite's, with every O kept between its two planes of cations.", "method": "Plane-wave PAW DFT in VASP 6.6.1 at 520 eV, with 6 irreducible k-points, Gaussian smearing of 0.15 eV and no spin. For each face the learned potential PET-MAD proposed structures, from a basin-hopping search of the registry and the outermost atoms' places, at one orientation of the electrode. Where it found several low ones, they were ranked by three DFT steps each, in a film of 6 cation planes whose middle was held as in the bulk. The whole stack's atoms and its third cell vector were then relaxed in r²SCAN+rVV10, with PET-MAD proposing the steps. Every other method is a single point on that structure. A barrier is the distance from the Fermi level to the film's band edge, extrapolated to its outermost cations along the straight line of the electrostatic potential at its middle's atoms, whose slope is the field. In a polar (001) fluorite that line is fitted with a tail from each face, which falls to 31% a plane, so its field is the one that the middle would have without the faces' distortions. r²SCAN+rVV10's edges are those of a crystal that repeats the film's middle, on a Γ-centred mesh and without spin–orbit coupling. Each other method's edges are those, moved by its difference from r²SCAN+rVV10 in the bulk. r²SCAN+rVV10, PBEsol, LDA and RPBE, whose gaps are too small, are each self-consistent in the whole stack. The values with HSE06's edges keep r²SCAN+rVV10's potential and Fermi level in the stack. The polarisation is the Berry phase of the crystal that repeats the middle, and the displacement field adds the electrons' response to the film's field, by PBEsol's optical permittivity. A layer's offset is null where it lacks a fifth or more of the bulk's anions. A contact is a pair within 1.2 times the sum of its covalent radii, and isn't a bond where anions lie between two metals.", "known_errors": "These ideal interfaces miss our marks against measured ones, which are rough, oxidised and full of defects. Our 52 barriers with HSE06's edges are a mean of 0.6 eV (28%) off, counting three that we couldn't calculate as wholly wrong, and their changes between electrodes 0.47 eV (94%), with 71% of signs right. In GaN the Fermi level always came out too near the valence band, by up to 1.2 eV. In our own tests, HSE06 in the whole stack differed from its edges alone by a mean of 0.15 eV, and by up to 0.7 (25%). An electrode twice as thick moved two stacks' barriers by up to 0.07 eV (3%), and Quantum ESPRESSO matched VASP's PBEsol barriers to a mean of 0.01 eV (under 1%). The barriers' changes on switching also miss our mark. Eight are a mean of 0.7 eV (130%) from measured ones, which is worse than guessing no change. SrRuO₃'s screening length on BaTiO₃ is 2.1 and 3.4 times two measured ones. An electrode twice as thick moved two stacks' changes by 0.05 eV (14 and 10%). Faces of nearly the same energy can have very different barriers, and the search can miss a lower one. Between HfO₂, Hf₀.₅Zr₀.₅O₂ and ZrO₂ on one electrode, beyond the usual shift between those films, 30% of the barriers differed by over 0.25 eV (14% of their mean), and the worst by 2.5 eV, which can reverse the change on switching. So such a difference may come from the face that was found, and not from the film or electrode.", "numerical_checks": "The relaxation took 5 DFT points, and left a largest force of 0.021 eV/Å. With the faces' tails fitted, r²SCAN+rVV10's voltage across the film, as the top's barrier less the bottom's, is 0.56 V, where a plain line gives 0.13. A single point with spin ended with no moment over 0.05 µB. A finer k-mesh moves PBEsol's barriers by up to 0.057 eV (1.5% of its gap), and the voltage across the film from 0.579 to 0.542 V (by 6%).", "doubts": ["The electrode is strained by up to 5.8%."], "the_film's_bulk": {"lattice": "stress-free", "atoms_in_its_cell": 12, "that_cell's_r²SCAN+rVV10_edges_A": [5.269, 5.059, 5.081], "angles_deg": [90.0, 90.0, 90.0], "gaps_eV": {"r²SCAN+rVV10": 4.39, "PBEsol": 3.83, "LDA": 3.79, "RPBE": 3.93, "TASK": 5.1, "HSE06": 5.53}, "the_polar_phase's_r²SCAN+rVV10_polarisation_across_the_film_uC_per_cm2": 54.3, "its_PBEsol_optical_permittivity": 5.43}, "the_electrodes": {"crystal": "fluorite-type NiSi₂", "face": "Ni-ended NiSi₂(001)", "r²SCAN+rVV10_bulk_a_b_c_A": [5.373, 5.373, 5.373], "principal_strains_to_fit_the_film_percent": [-1.9, -5.8], "atomic_planes": 7, "atoms_in_its_first_plane": {"Ni": 2}}, "on_switching": {"about": "The downward state is the upward one inverted. Each polarity has its own lowest interfaces, so these include any change in their bonding or registry, which a real electrode may not follow. The effective screening length is ε₀ times the barrier's change over the displacement field's, and is negative where that bonding outweighs the imperfect screening.", "either_electrode": {"electron_barrier_with_the_polarisation_pointing_away_less_towards_it_eV": {"r²SCAN+rVV10": -0.56, "PBEsol": -0.58, "LDA": -0.58, "RPBE": -0.57, "the_methods_agree_in_sign": "yes", "PBEsol_on_a_finer_k-mesh": -0.54}, "r²SCAN+rVV10_effective_screening_length_A": -0.041}}, "polarised_upwards": {"outcome": "It stays polar, with 110% of the bulk's polarisation across its middle.", "between_the_outermost_cation_planes_A": 17.53, "barriers_at_the_bottom_and_top_eV": {"HSE06's edges on r²SCAN+rVV10's line-up": {"for_electrons": [2.64, 3.21], "for_holes": [2.88, 2.31]}, "r²SCAN+rVV10": {"for_electrons": [2.23, 2.8], "for_holes": [2.15, 1.59]}, "PBEsol": {"for_electrons": [1.9, 2.48], "for_holes": [1.92, 1.34]}, "LDA": {"for_electrons": [1.86, 2.44], "for_holes": [1.92, 1.34]}, "RPBE": {"for_electrons": [1.95, 2.52], "for_holes": [1.97, 1.39]}, "PBEsol_on_a_finer_k-mesh": {"for_electrons": [1.88, 2.42], "for_holes": [1.94, 1.4]}}, "upward_field_in_the_film_MV_per_cm": {"r²SCAN+rVV10": 3.2, "PBEsol": 3.3, "LDA": 3.3, "RPBE": 3.3}, "r²SCAN+rVV10_in_the_middle": {"upward_polarisation_of_its_structure_at_no_field_uC_per_cm2": 59.6, "upward_displacement_field_uC_per_cm2": 61.2, "strain_across_the_film_percent": -0.3}, "r²SCAN+rVV10_cation_planes_from_the_bottom": {"height_A": [0.0, 2.52, 5.07, 7.6, 10.14, 12.67, 15.16, 17.53], "cations'_offset_above_their_layer's_anions_A": [null, 0.31, 0.32, 0.32, 0.32, 0.33, 0.36, null], "that_offset_in_the_bulk_A": [0.29, 0.29, 0.29, 0.29, 0.29, 0.29, 0.29, 0.29], "states_at_the_Fermi_level_per_eV_and_cation": [0.042, 0.0022, 0.00012, 1.2e-05, 2.2e-05, 0.0003, 0.0051, 0.065], "nearest_phase_of_each_pair_of_neighbouring_layers": ["polar upwards", "polar upwards", "polar upwards", "polar upwards", "polar upwards", "polar upwards", "polar upwards, but distorted"], "cations'_mean_Bader_charge_e": [2.62, 2.68, 2.68, 2.68, 2.68, 2.69, 2.68, 2.46]}, "r²SCAN+rVV10_interfaces": {"bottom": {"outermost_cations_to_the_electrode's_first_plane_A": 2.85, "that_plane's_buckling_A": 0.0, "outermost_non-metals'_heights_beyond_those_cations_A": {"O": [1.22, 1.22]}, "contacts_from_the_film_to_the_electrode": [{"pair": "O–Ni", "per_nm2": 7.5, "shortest_and_mean_A": [1.85, 1.85]}, {"pair": "Zr–Ni", "per_nm2": 7.5, "shortest_and_mean_A": [3.24, 3.24]}], "Bader_charge_of_the_electrode's_nearer_half_e_per_nm2": 1.95, "outermost_non-metals'_mean_Bader_charges_e": {"O": -1.23}, "search": "PET-MAD relaxed 192 structures, and DFT tried 3. In J/m² over the chosen one they had 0.00, 0.36, 0.34 in r²SCAN+rVV10, roughly, and 0.00, 0.24, 0.30 on PET-MAD."}, "top": {"outermost_cations_to_the_electrode's_first_plane_A": 1.81, "that_plane's_buckling_A": 0.0, "outermost_non-metals'_heights_beyond_those_cations_A": {"O": [0.02, 0.02]}, "contacts_from_the_film_to_the_electrode": [{"pair": "O–Ni", "per_nm2": 7.5, "shortest_and_mean_A": [1.92, 1.92]}, {"pair": "Zr–Ni", "per_nm2": 30.0, "shortest_and_mean_A": [2.93, 3.16]}], "Bader_charge_of_the_electrode's_nearer_half_e_per_nm2": -1.75, "outermost_non-metals'_mean_Bader_charges_e": {"O": -1.28}, "search": "Of 192 structures relaxed on PET-MAD, no other was distinct and low enough to try in DFT."}}, "r²SCAN+rVV10_structure": {"formula": "O32Zr16Ni8Si12", "cell_A": [[0.0, 5.059, 0.0], [-5.269, 0.0, 0.0], [-1.571, 2.528, 30.44]], "atoms_x_y_z_A": "Ni -3.84 2.53 -5.61; Ni -1.21 0.01 -5.61; Si -5.16 3.80 -4.21; Si -2.52 3.80 -4.21; Si -5.17 1.27 -4.11; Si -2.53 1.26 -4.10; Ni -3.85 5.00 -2.85; Ni -1.21 2.59 -2.85; O -3.93 4.13 -1.22; O -1.30 3.47 -1.22; Zr -2.76 2.73 0.00; Zr -0.12 4.86 0.00; O -4.54 1.61 0.57; O -1.91 0.92 0.57; O -3.89 3.99 1.29; O -1.25 3.60 1.29; Zr -2.45 5.00 2.52; Zr -5.09 2.59 2.52; O -3.31 1.65 3.17; O -0.67 0.88 3.17; O -4.02 3.99 3.78; O -1.39 3.59 3.78; Zr -2.79 2.63 5.07; Zr -0.15 4.96 5.07; O -4.58 1.64 5.71; O -1.94 0.89 5.71; O -3.86 4.00 6.32; O -1.23 3.59 6.32; Zr -2.46 4.97 7.60; Zr -5.09 2.61 7.60; O -3.30 1.64 8.25; O -0.67 0.88 8.25; O -4.02 4.00 8.86; O -1.39 3.59 8.86; Zr -2.80 2.62 10.14; Zr -0.16 4.97 10.14; O -4.60 1.66 10.76; O -1.97 0.87 10.76; O -3.88 4.01 11.41; O -1.24 3.58 11.41; Zr -2.45 4.97 12.67; Zr -5.08 2.62 12.67; O -3.25 1.71 13.21; O -0.62 0.82 13.21; O -3.99 4.03 13.95; O -1.36 3.56 13.95; Zr -2.82 2.60 15.16; Zr -0.19 4.98 15.16; O -4.74 1.83 15.50; O -2.11 0.70 15.51; O -3.95 4.07 16.51; O -1.32 3.52 16.52; Zr -2.45 5.05 17.53; Zr -5.08 2.54 17.53; O -0.49 0.64 17.55; O -3.12 1.89 17.55; Ni -0.14 0.01 19.33; Ni -2.78 2.52 19.33; Si -4.09 3.80 20.59; Si -1.46 3.79 20.61; Si -1.47 1.27 20.67; Si -4.11 1.27 20.69; Ni -0.15 2.55 22.10; Ni -2.78 5.04 22.10; Si -4.10 1.27 23.46; Si -1.47 1.27 23.47; Si -4.10 3.80 23.48; Si -1.46 3.80 23.48"}}, "run_times": ["r²SCAN+rVV10 relaxation of the film's bulk crystal in VASP (12 atoms): 608 s on 32 vCPUs (AMD EPYC).", "r²SCAN+rVV10, PBEsol, LDA, RPBE, TASK band edges of the film's bulk crystal in VASP (12 atoms): 92 s on 32 vCPUs (AMD EPYC).", "HSE06 band edges of the film's bulk crystal in VASP (12 atoms): 2,387 s on 32 vCPUs (AMD EPYC).", "r²SCAN+rVV10 Berry phases and PBEsol optical permittivity of the film's bulk crystal in VASP (12 atoms): 736 s on 32 vCPUs (AMD EPYC).", "r²SCAN+rVV10 relaxation of an electrode's bulk crystal in VASP (12 atoms): 1,356 s on 16 vCPUs (AMD EPYC).", "search for an interface's structure with the learned potential PET-MAD, 2 runs (44 atoms): 185 to 258 s each on 32 vCPUs (AMD EPYC, Intel Xeon).", "first relaxation of a capacitor with the learned potential PET-MAD, 4 runs (56 to 68 atoms): 11 to 17 s each on 8 vCPUs (AMD EPYC, Intel Xeon).", "r²SCAN+rVV10 relaxation of a capacitor in VASP, with steps from PET-MAD, 4 runs (56 to 68 atoms): 543 to 1,300 s each on 32 vCPUs (AMD EPYC, Intel Xeon).", "r²SCAN+rVV10 single point of a capacitor in VASP, with Bader charges by critic2 (68 atoms): 698 s on 32 vCPUs (AMD EPYC).", "PBEsol, LDA, RPBE single points of a capacitor in VASP (68 atoms): 455 s on 32 vCPUs (AMD EPYC).", "PBEsol single point of a capacitor in VASP (68 atoms): 379 s on 32 vCPUs (AMD EPYC).", "r²SCAN+rVV10 single point of a capacitor with spin in VASP (68 atoms): 1,161 s on 32 vCPUs (AMD EPYC).", "single points of a capacitor in VASP, with no result: 714 s on 32 vCPUs (AMD EPYC).", "r²SCAN+rVV10 band edges and Berry phase of a crystal that repeats the film's middle in VASP (12 atoms): 415 s on 32 vCPUs (AMD EPYC)."]}